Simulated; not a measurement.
{"formula": "Dy3Ru4Al12", "space_group": "P6_3/mmc", "property": "electric field gradients and quadrupole couplings", "method": {"name": "r²SCAN", "program": "our DFT code", "known_error": "In our tests on 74 crystals, none a known magnet or with a U, 83 quadrupole couplings lay typically 10% from the measured ones, but small ones can be far off, and in four salts with nearly degenerate d orbitals Fe's Mössbauer splittings were mostly 1.6 to 3 times too large."}, "notes": ["The gradients are for atoms at rest. Vzz is the tensor's principal value of largest size. A coupling is the size of eQVzz/h, for the isotope's tabulated quadrupole moment Q (Stone, IAEA, INDC(NDS)-0833, 2021). A site's number counts its element's sites in the structure's order.", "The gradients are those of the magnetic state, whose order, uneven filling of the orbitals or slight distortion can give a site a gradient or an asymmetry that the structure's symmetry forbids. Where it makes a site's atoms differ, the largest is given. An NQR line leaves out the hyperfine field of that order, which would split it.", "In our tests on five metals of lanthanides with 4f in the core, each relaxed in both codes, our DFT code's and VASP's gradients at atoms other than the lanthanide and Pt differed by up to a quarter, and small ones and their asymmetries by more.", "Any hyperfine field from the 4f moments of Dy is left out.", "The remaining notes are on the crystal's structure and ground state.", "Dy is calculated as trivalent, with its 4f electrons held in the core, so their moment and levels are left out. Its PAW file is pslibrary's, regenerated with an added f projector that was set by agreement with VASP."], "caution": "Some of these results are doubtful; see the notes after them.", "values": {"sites": {"Dy": {"Vzz_1e21_V_per_m2": null}, "Ru1": {"Vzz_1e21_V_per_m2": 3.27, "asymmetry": 0.0, "isotope": "101Ru", "quadrupole_coupling_size_MHz": 36.4, "highest_NQR_line_MHz": 10.9}, "Ru2": {"Vzz_1e21_V_per_m2": -3.3, "asymmetry": 0.43, "isotope": "101Ru", "quadrupole_coupling_size_MHz": 36.7, "highest_NQR_line_MHz": 10.6}, "Al1": {"Vzz_1e21_V_per_m2": -4.79, "asymmetry": 0.0, "Vzz_axis": "along c (towards a neighbouring Ru)", "isotope": "27Al", "quadrupole_coupling_size_MHz": 17.0, "highest_NQR_line_MHz": 5.09}, "Al2": {"Vzz_1e21_V_per_m2": 3.64, "asymmetry": 0.0, "Vzz_axis": "along c", "isotope": "27Al", "quadrupole_coupling_size_MHz": 12.9, "highest_NQR_line_MHz": 3.87}, "Al3": {"Vzz_1e21_V_per_m2": -2.49, "asymmetry": 0.81, "Vzz_axis": "along c", "isotope": "27Al", "quadrupole_coupling_size_MHz": 8.82, "highest_NQR_line_MHz": 2.41}, "Al4": {"Vzz_1e21_V_per_m2": 2.07, "asymmetry": 0.06, "Vzz_axis": "along c", "isotope": "27Al", "quadrupole_coupling_size_MHz": 7.33, "highest_NQR_line_MHz": 2.2}}}, "structure": {"cell": {"a": 8.762, "c": 9.501}, "sites": [["Dy", "6h", 0.1934, 0.3868, 0.25], ["Ru", "2a", 0, 0, 0], ["Ru", "6g", 0.5, 0, 0], ["Al", "2b", 0, 0, 0.25], ["Al", "4f", "1/3", "2/3", 0.0092], ["Al", "6h", 0.561, 0.122, 0.25], ["Al", "12k", 0.1623, 0.3246, 0.5769]], "relaxed_in": "r²SCAN", "starting_structure": "a calculated one from the Materials Project"}, "ground_state": {"method": "r²SCAN", "program": "our DFT code", "energy_above_hull_meV_per_atom": 0, "magnetic_order_without_4f_moments": "ferromagnetic", "kind_of_order_is_decided_in_this_method": false}, "notes_on_the_results": {"notes": ["In 10²¹ V/m², Vzz comes out as +13.9 (asymmetry 0.08) at Dy. That isn't given as a value, since the 4f electrons are frozen as a round shell, which leaves out their own gradient.", "By Löwdin's projections, Al1's p orbital along the axis of Vzz holds 0.80 electrons, and the two across it 0.66 each on average; Al2's p orbital along the axis of Vzz holds 0.64 electrons, and the two across it 0.74 each on average; Al3's p orbital along the axis of Vzz holds 0.79 electrons, and the two across it 0.71 each on average. These counts move charge from anions to cations, so they compare only between sites with like neighbours, and to about 0.03 electron. In our tests an imbalance of under 0.2 electron followed the gradient poorly.", "At Ru1 and Ru2, a coarser mesh of k-points may change the gradient by up to a quarter, or by 0.04 × 10²¹ V/m² where it is small.", "Where the asymmetry is near 1, Vzz's sign and axis say little.", "The remaining notes are on the crystal's structure and ground state.", "The magnetic order is undecided, since the lowest states are too close to rank with confidence. DFT often gives a metal weak moments, outside its 4f shells, that the real one lacks, so this one's may not be real. In the real crystal, ordered 4f spins can induce such weak moments, and set their order."]}, "run_times": {"this_property": ["Our DFT code, r²SCAN single point with electric field gradients, 2 runs (38 atoms, spin-polarised): 49 s (5×5×5 k-mesh) and 73 s (6×6×6 k-mesh) on 16 vCPUs (AMD EPYC).", "Our DFT code, r²SCAN single point (38 atoms, 6×6×6 k-mesh, spin-polarised): 1.7 min on 16 vCPUs (AMD EPYC).", "Together these used 59 vCPU-minutes."]}}